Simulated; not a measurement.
{"formula": "MgS", "space_group": "P6_3mc", "property": "spin–orbit splittings at the band edges", "method": {"name": "r²SCAN with spin–orbit coupling", "program": "dft", "known_error": "In our tests on 11 semiconductors with no atom heavier than tellurium, r²SCAN's split-off energies were typically 5% under the measured ones (in Carrier and Wei, arXiv:cond-mat/0403409), while its gaps are usually too narrow, and its spin splittings have had only one test against measurement (Sakano et al., arXiv:1205.3005)."}, "notes": ["The bands, and so the gap, were made self-consistent with spin–orbit coupling, with no atom moved.", "The remaining notes are on the crystal's structure and ground state.", "The gap in r²SCAN is typically 20 to 30% too narrow, by our tests."], "caution": "Some of these results are doubtful; see the notes after them.", "structure": {"cell": {"a": 4.015, "c": 13.002}, "sites": [["Mg", "2a", 0, 0, 0], ["Mg", "2b", "1/3", "2/3", 0.2491], ["S", "2a", 0, 0, 0.311], ["S", "2b", "1/3", "2/3", 0.0607]], "relaxed_in": "r²SCAN", "starting_structure": "a calculated one from the Alexandria database"}, "values": {"r²SCAN_gap_without_the_coupling_eV": 4.14, "r²SCAN_gap_with_the_coupling_eV": 4.13, "valence_top_at": "Γ", "conduction_bottom_at": "Γ", "valence_spin_splitting_meV": 0, "valence_spin_splitting_coefficient_α_eV_Å": "under 0.05", "conduction_spin_splitting_meV": 0, "conduction_spin_splitting_coefficient_α_eV_Å": "under 0.05"}, "ground_state": {"method": "r²SCAN", "program": "dft", "energy_above_hull_meV_per_atom": 27, "magnetic_order": "none"}, "notes_on_the_results": {"notes": ["Without the coupling, the valence edge at Γ has three levels within 52 meV. With it, the second pair of levels there lies 40 meV lower than the first, and the third 111 meV lower. The closest fit to one threefold level has a split-off energy of 82 meV. That doesn't count as a value, since without the coupling another level lies only 175 meV beyond them, and may be among those pairs.", "Without the coupling, the conduction edge isn't a threefold level that lies clear of the other bands, so it gets no split-off energy.", "Spins at the valence edge: the band's two branches lie within 1 meV of each other. Near Γ they have no splitting that is linear in k, or one with a coefficient under 0.05 eV Å. The fit gives about 0.020, which is too small to be resolved here.", "Spins at the conduction edge: the band's two branches lie within 1 meV of each other. Near Γ they have no splitting that is linear in k, or one with a coefficient under 0.05 eV Å.", "The remaining notes are on the crystal's structure and ground state.", "The crystal lies 27 meV per atom above another structure of this formula, a measured one (COD 9008672) in space group Fm-3m."]}, "run_times": {"this_property": ["r²SCAN+SOC single point with band energies (8 atoms, 72 k-points, with a search for the band edges over many further k-points): 14 s on 16 vCPUs (AMD EPYC)."]}}